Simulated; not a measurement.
{"material": "amorphous Zn₀.₇Ti₀.₃O₁.₃ on 4H-SiC", "family": "amorphous insulators on GaN and silicon carbide", "design": {"channel": "4H-SiC", "host": "Zn", "guest": "Ti", "share": 0.3, "nitrogen": 0}, "what": "one periodic stack of amorphous Zn₀.₇Ti₀.₃O₁.₃ and 4H-SiC(0001), with two interfaces", "formula": "Ti15Zn35C120H24O77Si120", "method": "Quenched from the melt with the learned potential PET-MAD, and partly relaxed in r²SCAN with the channel's inner planes held. The barriers use this stack's line-up, HSE06 edges for the channel, and dielectric-dependent PBE0 edges for the vibrating glass. The channel is two mirrored halves, whose backs are capped with hydrogen and face each other across a gap.", "check_against_measurements": {"summary": "Barriers for holes were compared with 18 photoemission values from three groups, mostly of simple oxides on GaN. A change of insulator within one group's values was 0.63 eV off, against 1.03 eV for predicting no change, but among the metal oxides alone it was hardly better than predicting no change. Barriers for electrons failed the same check (1.6 eV off, no better than no change), and oxynitrides, the interface's own dipole and the other properties are unchecked.", "properties": {"barrier for holes": {"bar": "missed, with an error in a change of 0.63 eV, where 0.5 was allowed and predicting no change gives 1.03", "least_change_taken_as_resolved": "0.65 eV"}}, "failed": {"barrier for electrons": "an error in a change of 1.63 eV, against a bar of 0.50 and 1.60 for predicting no change"}}, "known_limit": "Against 12 measured cases on GaN and SiC, ten of this method's conduction edges were within about 0.8 eV, as often high as low. MgO's was about 3 eV too low, and that of an oxide of Al and Ti 1.5 eV too high. So a change in the barrier for electrons between insulators was no better than predicting none.", "caveats": ["By our own rule, a cell is partly crystallised if its cations' strongest Bragg peak is over half a perfect crystal's. Glassy ones have 0.15 to 0.4 of it, and some lie between.", "The hybrid's gaps of these glasses can miss those of real films by about 2 eV either way. Silica's is 9.9 eV against a measured 8.9 (Afanas'ev and Stesmans, 2000), and MgO's barriers on GaN are 2.3 eV for holes and 0.1 for electrons, against a measured 1.2 and 2.8 (Supardan and colleagues, 2019)."], "quench_ps": 15.0, "partly_crystallised": false, "strongest_bragg_peak_of_the_cations": 0.293, "barriers_ev": {"electrons": -0.31, "holes": 1.601}, "r2scan_gap_at_one_k_point_ev": 2.253, "largest_force_left_ev_angstrom": 0.136, "structure_from_learned_potential": {"lattice_angstrom": [[9.228, 5.328, 0.0], [-9.228, 5.328, 0.0], [0.0, 0.0, 45.832]], "sites_fractional": [["Si", 0.001, 0.5086, 0.5988], ["Si", 0.1663, 0.8379, 0.598], ["Si", 0.9999, 0.0058, 0.5973], ["Si", 0.1658, 0.3365, 0.598], ["Si", 0.3291, 0.6697, 0.5988], ["Si", 0.3309, 0.1705, 0.5983], ["Si", 0.5, 0.5049, 0.5988], ["Si", 0.6653, 0.8371, 0.5982], ["Si", 0.4998, 0.0049, 0.5976], ["Si", 0.6653, 0.3363, 0.5976], ["Si", 0.8315, 0.672, 0.5979], ["Si", 0.8303, 0.1703, 0.5975], ["C", 0.1664, 0.6715, 0.584], ["C", 0.3329, 0.0046, 0.5845], ["C", 0.1662, 0.1707, 0.5838], ["C", 0.3327, 0.5043, 0.585], ["C", 0.4975, 0.8358, 0.5849], ["C", 0.4985, 0.337, 0.5849], ["C", 0.6651, 0.6704, 0.5842], ["C", 0.8321, 0.0036, 0.5842], ["C", 0.6651, 0.1702, 0.5836], ["C", 0.8324, 0.5041, 0.5847], ["C", 0.9994, 0.8377, 0.5844], ["C", 0.9991, 0.3386, 0.5852], ["Si", 0.1667, 0.6674, 0.5431], ["Si", 0.3332, 0.0008, 0.5432], ["Si", 0.1667, 0.1673, 0.5429], ["Si", 0.3334, 0.5009, 0.5434], ["Si", 0.4993, 0.8334, 0.5433], ["Si", 0.4996, 0.3339, 0.5433], ["Si", 0.6662, 0.6672, 0.5431], ["Si", 0.833, 0.0004, 0.543], ["Si", 0.6663, 0.1672, 0.5428], ["Si", 0.8333, 0.5007, 0.5433], ["Si", 0.9999, 0.8339, 0.5431], ["Si", 0.9999, 0.3344, 0.5435], ["C", 0.1667, 0.5, 0.5294], ["C", 0.3333, 0.8333, 0.5294], ["C", 0.1667, 1.0, 0.5294], ["C", 0.3333, 0.3333, 0.5294], ["C", 0.5, 0.6667, 0.5294], ["C", 0.5, 0.1667, 0.5294], ["C", 0.6667, 0.5, 0.5294], ["C", 0.8333, 0.8333, 0.5294], ["C", 0.6667, 1.0, 0.5294], ["C", 0.8333, 0.3333, 0.5294], ["C", 0.0, 0.6667, 0.5294], ["C", 0.0, 0.1667, 0.5294], ["Si", 0.1667, 0.5, 0.4881], ["Si", 0.3333, 0.8333, 0.4881], ["Si", 0.1667, 1.0, 0.4881], ["Si", 0.3333, 0.3333, 0.4881], ["Si", 0.5, 0.6667, 0.4881], ["Si", 0.5, 0.1667, 0.4881], ["Si", 0.6667, 0.5, 0.4881], ["Si", 0.8333, 0.8333, 0.4881], ["Si", 0.6667, 1.0, 0.4881], ["Si", 0.8333, 0.3333, 0.4881], ["Si", 0.0, 0.6667, 0.4881], ["Si", 0.0, 0.1667, 0.4881], ["C", 0.1667, 0.6667, 0.4743], ["C", 0.3333, 0.0, 0.4743], ["C", 0.1667, 0.1667, 0.4743], ["C", 0.3333, 0.5, 0.4743], ["C", 0.5, 0.8333, 0.4743], ["C", 0.5, 0.3333, 0.4743], ["C", 0.6667, 0.6667, 0.4743], ["C", 0.8333, 0.0, 0.4743], ["C", 0.6667, 0.1667, 0.4743], ["C", 0.8333, 0.5, 0.4743], ["C", 0.0, 0.8333, 0.4743], ["C", 0.0, 0.3333, 0.4743], ["Si", 0.1667, 0.6667, 0.4331], ["Si", 0.3333, 0.0, 0.4331], ["Si", 0.1667, 0.1667, 0.4331], ["Si", 0.3333, 0.5, 0.4331], ["Si", 0.5, 0.8333, 0.4331], ["Si", 0.5, 0.3333, 0.4331], ["Si", 0.6667, 0.6667, 0.4331], ["Si", 0.8333, 0.0, 0.4331], ["Si", 0.6667, 0.1667, 0.4331], ["Si", 0.8333, 0.5, 0.4331], ["Si", 0.0, 0.8333, 0.4331], ["Si", 0.0, 0.3333, 0.4331], ["C", 1.0, 0.5, 0.4195], ["C", 0.1667, 0.8333, 0.4195], ["C", 0.0, 0.0, 0.4195], ["C", 0.1667, 0.3333, 0.4195], ["C", 0.3333, 0.6667, 0.4195], ["C", 0.3333, 0.1667, 0.4195], ["C", 0.5, 0.5, 0.4195], ["C", 0.6667, 0.8333, 0.4195], ["C", 0.5, 1.0, 0.4195], ["C", 0.6667, 0.3333, 0.4195], ["C", 0.8333, 0.6667, 0.4195], ["C", 0.8333, 0.1667, 0.4195], ["Si", 1.0, 0.5, 0.3782], ["Si", 0.1667, 0.8333, 0.3782], ["Si", 0.0, 0.0, 0.3782], ["Si", 0.1667, 0.3333, 0.3782], ["Si", 0.3333, 0.6667, 0.3782], ["Si", 0.3333, 0.1667, 0.3782], ["Si", 0.5, 0.5, 0.3782], ["Si", 0.6667, 0.8333, 0.3782], ["Si", 0.5, 1.0, 0.3782], ["Si", 0.6667, 0.3333, 0.3782], ["Si", 0.8333, 0.6667, 0.3782], ["Si", 0.8333, 0.1667, 0.3782], ["C", 0.1667, 0.6667, 0.3644], ["C", 0.3333, 0.0, 0.3644], ["C", 0.1667, 0.1667, 0.3644], ["C", 0.3333, 0.5, 0.3644], ["C", 0.5, 0.8333, 0.3644], ["C", 0.5, 0.3333, 0.3644], ["C", 0.6667, 0.6667, 0.3644], ["C", 0.8333, 0.0, 0.3644], ["C", 0.6667, 0.1667, 0.3644], ["C", 0.8333, 0.5, 0.3644], ["C", 0.0, 0.8333, 0.3644], ["C", 0.0, 0.3333, 0.3644], ["H", 0.1667, 0.6667, 0.3411], ["H", 0.3333, 0.0, 0.3411], ["H", 0.1667, 0.1667, 0.3411], ["H", 0.3333, 0.5, 0.3411], ["H", 0.5, 0.8333, 0.3411], ["H", 0.5, 0.3333, 0.3411], ["H", 0.6667, 0.6667, 0.3411], ["H", 0.8333, 0.0, 0.3411], ["H", 0.6667, 0.1667, 0.3411], ["H", 0.8333, 0.5, 0.3411], ["H", 0.0, 0.8333, 0.3411], ["H", 0.0, 0.3333, 0.3411], ["Si", 0.007, 0.5032, 0.9991], ["Si", 0.1712, 0.8364, 0.9995], ["Si", 0.0002, 0.0017, 0.9991], ["Si", 0.1682, 0.3348, 0.999], ["Si", 0.3349, 0.6683, 0.9996], ["Si", 0.3363, 0.1671, 0.9999], ["Si", 0.5028, 0.5038, 0.0], ["Si", 0.6696, 0.8395, 0.9978], ["Si", 0.502, 0.0029, 0.0023], ["Si", 0.6687, 0.3372, 0.999], ["Si", 0.8341, 0.6685, 0.9994], ["Si", 0.8322, 0.1698, 0.001], ["C", 0.1697, 0.6696, 0.0138], ["C", 0.334, 0.0015, 0.0144], ["C", 0.1683, 0.168, 0.0127], ["C", 0.3344, 0.5008, 0.0129], ["C", 0.5026, 0.8342, 0.0134], ["C", 0.502, 0.3359, 0.0133], ["C", 0.6692, 0.6717, 0.0128], ["C", 0.8346, 0.0024, 0.0134], ["C", 0.6675, 0.172, 0.0144], ["C", 0.8367, 0.5024, 0.0124], ["C", 0.0015, 0.8349, 0.0126], ["C", 0.0029, 0.3357, 0.0134], ["Si", 0.1671, 0.6672, 0.0548], ["Si", 0.3329, 0.0, 0.0552], ["Si", 0.1667, 0.1669, 0.0545], ["Si", 0.3332, 0.5, 0.0546], ["Si", 0.5006, 0.833, 0.0547], ["Si", 0.5005, 0.3337, 0.0547], ["Si", 0.6673, 0.6681, 0.0545], ["Si", 0.8333, 0.9999, 0.0546], ["Si", 0.6669, 0.1682, 0.0553], ["Si", 0.834, 0.5003, 0.0544], ["Si", 0.0001, 0.8334, 0.0544], ["Si", 0.0009, 0.334, 0.0547], ["C", 0.1667, 0.5, 0.0686], ["C", 0.3333, 0.8333, 0.0686], ["C", 0.1667, 1.0, 0.0686], ["C", 0.3333, 0.3333, 0.0686], ["C", 0.5, 0.6667, 0.0686], ["C", 0.5, 0.1667, 0.0686], ["C", 0.6667, 0.5, 0.0686], ["C", 0.8333, 0.8333, 0.0686], ["C", 0.6667, 1.0, 0.0686], ["C", 0.8333, 0.3333, 0.0686], ["C", 0.0, 0.6667, 0.0686], ["C", 0.0, 0.1667, 0.0686], ["Si", 0.1667, 0.5, 0.1099], ["Si", 0.3333, 0.8333, 0.1099], ["Si", 0.1667, 1.0, 0.1099], ["Si", 0.3333, 0.3333, 0.1099], ["Si", 0.5, 0.6667, 0.1099], ["Si", 0.5, 0.1667, 0.1099], ["Si", 0.6667, 0.5, 0.1099], ["Si", 0.8333, 0.8333, 0.1099], ["Si", 0.6667, 1.0, 0.1099], ["Si", 0.8333, 0.3333, 0.1099], ["Si", 0.0, 0.6667, 0.1099], ["Si", 0.0, 0.1667, 0.1099], ["C", 0.1667, 0.6667, 0.1236], ["C", 0.3333, 0.0, 0.1236], ["C", 0.1667, 0.1667, 0.1236], ["C", 0.3333, 0.5, 0.1236], ["C", 0.5, 0.8333, 0.1236], ["C", 0.5, 0.3333, 0.1236], ["C", 0.6667, 0.6667, 0.1236], ["C", 0.8333, 0.0, 0.1236], ["C", 0.6667, 0.1667, 0.1236], ["C", 0.8333, 0.5, 0.1236], ["C", 0.0, 0.8333, 0.1236], ["C", 0.0, 0.3333, 0.1236], ["Si", 0.1667, 0.6667, 0.1648], ["Si", 0.3333, 0.0, 0.1648], ["Si", 0.1667, 0.1667, 0.1648], ["Si", 0.3333, 0.5, 0.1648], ["Si", 0.5, 0.8333, 0.1648], ["Si", 0.5, 0.3333, 0.1648], ["Si", 0.6667, 0.6667, 0.1648], ["Si", 0.8333, 0.0, 0.1648], ["Si", 0.6667, 0.1667, 0.1648], ["Si", 0.8333, 0.5, 0.1648], ["Si", 0.0, 0.8333, 0.1648], ["Si", 0.0, 0.3333, 0.1648], ["C", 1.0, 0.5, 0.1784], ["C", 0.1667, 0.8333, 0.1784], ["C", 0.0, 0.0, 0.1784], ["C", 0.1667, 0.3333, 0.1784], ["C", 0.3333, 0.6667, 0.1784], ["C", 0.3333, 0.1667, 0.1784], ["C", 0.5, 0.5, 0.1784], ["C", 0.6667, 0.8333, 0.1784], ["C", 0.5, 1.0, 0.1784], ["C", 0.6667, 0.3333, 0.1784], ["C", 0.8333, 0.6667, 0.1784], ["C", 0.8333, 0.1667, 0.1784], ["Si", 1.0, 0.5, 0.2197], ["Si", 0.1667, 0.8333, 0.2197], ["Si", 0.0, 0.0, 0.2197], ["Si", 0.1667, 0.3333, 0.2197], ["Si", 0.3333, 0.6667, 0.2197], ["Si", 0.3333, 0.1667, 0.2197], ["Si", 0.5, 0.5, 0.2197], ["Si", 0.6667, 0.8333, 0.2197], ["Si", 0.5, 1.0, 0.2197], ["Si", 0.6667, 0.3333, 0.2197], ["Si", 0.8333, 0.6667, 0.2197], ["Si", 0.8333, 0.1667, 0.2197], ["C", 0.1667, 0.6667, 0.2335], ["C", 0.3333, 0.0, 0.2335], ["C", 0.1667, 0.1667, 0.2335], ["C", 0.3333, 0.5, 0.2335], ["C", 0.5, 0.8333, 0.2335], ["C", 0.5, 0.3333, 0.2335], ["C", 0.6667, 0.6667, 0.2335], ["C", 0.8333, 0.0, 0.2335], ["C", 0.6667, 0.1667, 0.2335], ["C", 0.8333, 0.5, 0.2335], ["C", 0.0, 0.8333, 0.2335], ["C", 0.0, 0.3333, 0.2335], ["H", 0.1667, 0.6667, 0.2569], ["H", 0.3333, 0.0, 0.2569], ["H", 0.1667, 0.1667, 0.2569], ["H", 0.3333, 0.5, 0.2569], ["H", 0.5, 0.8333, 0.2569], ["H", 0.5, 0.3333, 0.2569], ["H", 0.6667, 0.6667, 0.2569], ["H", 0.8333, 0.0, 0.2569], ["H", 0.6667, 0.1667, 0.2569], ["H", 0.8333, 0.5, 0.2569], ["H", 0.0, 0.8333, 0.2569], ["H", 0.0, 0.3333, 0.2569], ["Zn", 0.9687, 0.0902, 0.8839], ["O", 0.8725, 0.6874, 0.7939], ["O", 0.5285, 0.2133, 0.7476], ["O", 0.7108, 0.6153, 0.9102], ["O", 0.3331, 0.6665, 0.9639], ["O", 0.8604, 0.0386, 0.7395], ["Zn", 0.6319, 0.9704, 0.8156], ["Zn", 0.8337, 0.0164, 0.6588], ["O", 0.1663, 0.3323, 0.9625], ["Zn", 0.7224, 0.4038, 0.8483], ["Ti", 0.1725, 0.1971, 0.662], ["O", 0.4864, 0.4358, 0.7432], ["Zn", 0.0616, 0.8517, 0.7722], ["Zn", 0.3441, 0.6869, 0.7151], ["O", 0.848, 0.1304, 0.9096], ["O", 0.3234, 0.343, 0.6798], ["O", 0.8534, 0.5275, 0.7293], ["Zn", 0.2016, 0.3794, 0.7595], ["Ti", 0.8829, 0.2069, 0.7583], ["O", 0.8192, 0.1739, 0.9659], ["Zn", 0.834, 0.8449, 0.9401], ["O", 0.1394, 0.5541, 0.694], ["Ti", 0.2202, 0.5447, 0.9303], ["Zn", 0.4976, 0.1666, 0.9396], ["Zn", 0.4971, 0.849, 0.6582], ["Zn", 0.183, 0.8919, 0.7119], ["O", 0.5172, 0.5126, 0.9641], ["Zn", 0.8219, 0.5184, 0.6587], ["O", 0.035, 0.3899, 0.7434], ["O", 0.2572, 0.1056, 0.8242], ["O", 0.0039, 0.0167, 0.6333], ["Ti", 0.5167, 0.5915, 0.7621], ["O", 0.7064, 0.1068, 0.8455], ["O", 0.3378, 0.1613, 0.964], ["O", 0.2615, 0.7126, 0.9123], ["Ti", 0.0207, 0.0484, 0.7161], ["O", 0.1721, 0.3333, 0.6336], ["Zn", 0.9812, 0.2594, 0.941], ["O", 0.5041, 0.0126, 0.6337], ["O", 0.9161, 0.4619, 0.8286], ["O", 0.5217, 0.5306, 0.8014], ["O", 0.9936, 0.8671, 0.7311], ["O", 0.6635, 0.8404, 0.634], ["O", 0.5063, 0.0086, 0.9671], ["O", 0.5035, 0.5101, 0.6347], ["O", 0.0096, 0.1586, 0.6839], ["O", 0.6669, 0.0274, 0.6816], ["Zn", 0.6565, 0.6796, 0.6624], ["Zn", 0.5886, 0.1989, 0.7871], ["Ti", 0.6286, 0.4827, 0.9389], ["O", 0.1532, 0.7817, 0.8039], ["Zn", 0.8102, 0.8864, 0.7707], ["O", 0.0256, 0.2533, 0.7898], ["Zn", 0.1899, 0.7869, 0.8833], ["O", 0.6971, 0.31, 0.8841], ["Ti", 0.6871, 0.1897, 0.6615], ["O", 0.9982, 0.6984, 0.6804], ["O", 0.4836, 0.3315, 0.9165], ["O", 0.3482, 0.5888, 0.7522], ["O", 0.0234, 0.5089, 0.9634], ["O", 0.6572, 0.8224, 0.7992], ["O", 0.0109, 0.5348, 0.6342], ["O", 0.0538, 0.4187, 0.9111], ["O", 0.6797, 0.8547, 0.9616], ["Ti", 0.2831, 0.948, 0.8265], ["O", 0.3567, 0.9408, 0.861], ["O", 0.1778, 0.8362, 0.9636], ["Zn", 0.8244, 0.6949, 0.7142], ["O", 0.6824, 0.7305, 0.7418], ["O", 0.8283, 0.6788, 0.6336], ["O", 0.8139, 0.1643, 0.633], ["O", 0.1687, 0.8422, 0.6337], ["Ti", 0.0968, 0.144, 0.8106], ["Zn", 0.6594, 0.8659, 0.7129], ["Zn", 0.8626, 0.3185, 0.8966], ["O", 0.343, 0.5003, 0.9106], ["Zn", 0.0095, 0.6678, 0.9462], ["O", 0.7804, 0.6196, 0.8491], ["O", 0.0083, 0.1568, 0.8437], ["O", 0.2969, 0.843, 0.6834], ["Zn", 0.6379, 0.407, 0.7271], ["O", 0.4978, 0.8934, 0.7318], ["O", 0.782, 0.243, 0.7291], ["Ti", 0.1406, 0.6728, 0.6643], ["O", 0.3848, 0.3777, 0.8553], ["O", 0.255, 0.9616, 0.751], ["O", 0.6655, 0.3324, 0.6335], ["Zn", 0.5728, 0.0977, 0.7188], ["O", 0.6623, 0.3475, 0.9623], ["O", 0.1732, 0.1905, 0.9031], ["Zn", 0.3357, 0.1906, 0.7519], ["O", 0.2823, 0.2876, 0.7885], ["Zn", 0.3445, 0.5195, 0.6598], ["Zn", 0.5054, 0.352, 0.6659], ["Zn", 0.6775, 0.0249, 0.9383], ["O", 0.4842, 0.6958, 0.6847], ["O", 0.5187, 0.029, 0.9148], ["O", 0.3178, 0.6687, 0.6353], ["Zn", 0.1759, 0.1533, 0.9443], ["O", 0.993, 0.6788, 0.9054], ["O", 0.4485, 0.9881, 0.8024], ["O", 0.5724, 0.3104, 0.818], ["Zn", 0.3599, 0.8593, 0.9422], ["O", 0.5228, 0.179, 0.6814], ["O", 0.1653, 0.1894, 0.7358], ["Zn", 0.7067, 0.6878, 0.8175], ["O", 0.8341, 0.3539, 0.6784], ["O", 0.748, 0.1625, 0.7868], ["O", 0.8286, 0.6637, 0.9627], ["Zn", 0.5756, 0.0903, 0.8757], ["O", 0.8986, 0.8908, 0.8983], ["O", 0.0003, 0.0032, 0.9629], ["O", 0.6714, 0.5215, 0.6861], ["O", 0.3219, 0.1689, 0.6344], ["O", 0.997, 0.9798, 0.791], ["O", 0.1539, 0.026, 0.6838], ["Ti", 0.8738, 0.7195, 0.8852], ["Zn", 0.3944, 0.9092, 0.7639], ["Ti", 0.3463, 0.3495, 0.8947], ["O", 0.8168, 0.8527, 0.6857], ["Ti", 0.9338, 0.4272, 0.7149], ["O", 0.0544, 0.7918, 0.8543], ["Zn", 0.8866, 0.2552, 0.8267], ["Ti", 0.4233, 0.346, 0.8185], ["Zn", 0.9886, 0.8533, 0.6579], ["Zn", 0.3405, 0.0187, 0.6586], ["Ti", 0.9685, 0.656, 0.8231]]}, "structure_after_r2scan": {"lattice_angstrom": [[9.228, 5.328, 0.0], [-9.228, 5.328, 0.0], [0.0, 0.0, 45.832]], "sites_fractional": [["Si", 0.0011, 0.5041, 0.5985], ["Si", 0.166, 0.8336, 0.5976], ["Si", 0.9993, 0.0019, 0.5975], ["Si", 0.1651, 0.3319, 0.5983], ["Si", 0.3291, 0.6659, 0.5986], ["Si", 0.3305, 0.1664, 0.5982], ["Si", 0.5001, 0.5003, 0.5983], ["Si", 0.6646, 0.8331, 0.5985], ["Si", 0.4996, 0.002, 0.5979], ["Si", 0.6656, 0.3322, 0.5975], ["Si", 0.8319, 0.6684, 0.5976], ["Si", 0.8293, 0.1649, 0.598], ["C", 0.1662, 0.6677, 0.5839], ["C", 0.3327, 0.0011, 0.5845], ["C", 0.1657, 0.1672, 0.584], ["C", 0.3322, 0.5004, 0.5851], ["C", 0.4975, 0.833, 0.5851], ["C", 0.4985, 0.333, 0.5848], ["C", 0.6651, 0.6672, 0.5844], ["C", 0.8315, 0.9996, 0.5844], ["C", 0.6653, 0.1667, 0.5837], ["C", 0.8326, 0.5008, 0.5847], ["C", 0.9994, 0.8345, 0.5843], ["C", 0.9984, 0.3341, 0.5856], ["Si", 0.1667, 0.6668, 0.543], ["Si", 0.3333, 0.0003, 0.5431], ["Si", 0.1666, 0.1667, 0.543], ["Si", 0.3331, 0.5002, 0.5434], ["Si", 0.4993, 0.833, 0.5434], ["Si", 0.4995, 0.3331, 0.5432], ["Si", 0.6663, 0.6668, 0.5431], ["Si", 0.8329, 0.9997, 0.5432], ["Si", 0.6663, 0.1665, 0.5428], ["Si", 0.8333, 0.5001, 0.5432], ["Si", 0.9999, 0.8335, 0.5431], ["Si", 0.9996, 0.3335, 0.5436], ["C", 0.1667, 0.5, 0.5294], ["C", 0.3333, 0.8333, 0.5294], ["C", 0.1667, 1.0, 0.5294], ["C", 0.3333, 0.3333, 0.5294], ["C", 0.5, 0.6667, 0.5294], ["C", 0.5, 0.1667, 0.5294], ["C", 0.6667, 0.5, 0.5294], ["C", 0.8333, 0.8333, 0.5294], ["C", 0.6667, 1.0, 0.5294], ["C", 0.8333, 0.3333, 0.5294], ["C", 0.0, 0.6667, 0.5294], ["C", 0.0, 0.1667, 0.5294], ["Si", 0.1667, 0.5, 0.4881], ["Si", 0.3333, 0.8333, 0.4881], ["Si", 0.1667, 1.0, 0.4881], ["Si", 0.3333, 0.3333, 0.4881], ["Si", 0.5, 0.6667, 0.4881], ["Si", 0.5, 0.1667, 0.4881], ["Si", 0.6667, 0.5, 0.4881], ["Si", 0.8333, 0.8333, 0.4881], ["Si", 0.6667, 1.0, 0.4881], ["Si", 0.8333, 0.3333, 0.4881], ["Si", 0.0, 0.6667, 0.4881], ["Si", 0.0, 0.1667, 0.4881], ["C", 0.1667, 0.6667, 0.4743], ["C", 0.3333, 0.0, 0.4743], ["C", 0.1667, 0.1667, 0.4743], ["C", 0.3333, 0.5, 0.4743], ["C", 0.5, 0.8333, 0.4743], ["C", 0.5, 0.3333, 0.4743], ["C", 0.6667, 0.6667, 0.4743], ["C", 0.8333, 0.0, 0.4743], ["C", 0.6667, 0.1667, 0.4743], ["C", 0.8333, 0.5, 0.4743], ["C", 0.0, 0.8333, 0.4743], ["C", 0.0, 0.3333, 0.4743], ["Si", 0.1667, 0.6667, 0.4331], ["Si", 0.3333, 0.0, 0.4331], ["Si", 0.1667, 0.1667, 0.4331], ["Si", 0.3333, 0.5, 0.4331], ["Si", 0.5, 0.8333, 0.4331], ["Si", 0.5, 0.3333, 0.4331], ["Si", 0.6667, 0.6667, 0.4331], ["Si", 0.8333, 0.0, 0.4331], ["Si", 0.6667, 0.1667, 0.4331], ["Si", 0.8333, 0.5, 0.4331], ["Si", 0.0, 0.8333, 0.4331], ["Si", 0.0, 0.3333, 0.4331], ["C", 1.0, 0.5, 0.4195], ["C", 0.1667, 0.8333, 0.4195], ["C", 0.0, 0.0, 0.4195], ["C", 0.1667, 0.3333, 0.4195], ["C", 0.3333, 0.6667, 0.4195], ["C", 0.3333, 0.1667, 0.4195], ["C", 0.5, 0.5, 0.4195], ["C", 0.6667, 0.8333, 0.4195], ["C", 0.5, 1.0, 0.4195], ["C", 0.6667, 0.3333, 0.4195], ["C", 0.8333, 0.6667, 0.4195], ["C", 0.8333, 0.1667, 0.4195], ["Si", 1.0, 0.5, 0.3782], ["Si", 0.1667, 0.8333, 0.3782], ["Si", 0.0, 0.0, 0.3782], ["Si", 0.1667, 0.3333, 0.3782], ["Si", 0.3333, 0.6667, 0.3782], ["Si", 0.3333, 0.1667, 0.3782], ["Si", 0.5, 0.5, 0.3782], ["Si", 0.6667, 0.8333, 0.3782], ["Si", 0.5, 1.0, 0.3782], ["Si", 0.6667, 0.3333, 0.3782], ["Si", 0.8333, 0.6667, 0.3782], ["Si", 0.8333, 0.1667, 0.3782], ["C", 0.1667, 0.6667, 0.3644], ["C", 0.3333, 0.0, 0.3644], ["C", 0.1667, 0.1667, 0.3644], ["C", 0.3333, 0.5, 0.3644], ["C", 0.5, 0.8333, 0.3644], ["C", 0.5, 0.3333, 0.3644], ["C", 0.6667, 0.6667, 0.3644], ["C", 0.8333, 0.0, 0.3644], ["C", 0.6667, 0.1667, 0.3644], ["C", 0.8333, 0.5, 0.3644], ["C", 0.0, 0.8333, 0.3644], ["C", 0.0, 0.3333, 0.3644], ["H", 0.1667, 0.6667, 0.3411], ["H", 0.3333, 0.0, 0.3411], ["H", 0.1667, 0.1667, 0.3411], ["H", 0.3333, 0.5, 0.3411], ["H", 0.5, 0.8333, 0.3411], ["H", 0.5, 0.3333, 0.3411], ["H", 0.6667, 0.6667, 0.3411], ["H", 0.8333, 0.0, 0.3411], ["H", 0.6667, 0.1667, 0.3411], ["H", 0.8333, 0.5, 0.3411], ["H", 0.0, 0.8333, 0.3411], ["H", 0.0, 0.3333, 0.3411], ["Si", 0.002, 0.4982, 0.9996], ["Si", 0.1707, 0.8323, 0.9989], ["Si", 0.0006, 0.9992, 0.9993], ["Si", 0.1685, 0.3328, 0.9993], ["Si", 0.3335, 0.6633, 0.9995], ["Si", 0.3354, 0.1639, 0.9999], ["Si", 0.5017, 0.4997, 0.0006], ["Si", 0.6694, 0.8364, 0.9978], ["Si", 0.5002, 0.9993, 0.0023], ["Si", 0.6675, 0.3331, 0.0004], ["Si", 0.8337, 0.6649, 0.9993], ["Si", 0.8308, 0.1655, 0.0013], ["C", 0.1681, 0.6652, 0.0135], ["C", 0.3327, 0.9982, 0.0143], ["C", 0.168, 0.1659, 0.0128], ["C", 0.3343, 0.4981, 0.0133], ["C", 0.5012, 0.8308, 0.0131], ["C", 0.5008, 0.3326, 0.0138], ["C", 0.6686, 0.6685, 0.0127], ["C", 0.8343, 0.9993, 0.0135], ["C", 0.6662, 0.1675, 0.0147], ["C", 0.8348, 0.4995, 0.0132], ["C", 0.0014, 0.8319, 0.0124], ["C", 0.0017, 0.3322, 0.0135], ["Si", 0.1669, 0.6666, 0.0546], ["Si", 0.3325, 0.9993, 0.0551], ["Si", 0.1667, 0.1665, 0.0545], ["Si", 0.3332, 0.4995, 0.0547], ["Si", 0.5003, 0.8323, 0.0546], ["Si", 0.5, 0.3329, 0.0549], ["Si", 0.6672, 0.6676, 0.0544], ["Si", 0.8333, 0.9994, 0.0547], ["Si", 0.6665, 0.1673, 0.0554], ["Si", 0.8336, 0.5, 0.0547], ["Si", 0.0002, 0.8329, 0.0543], ["Si", 0.0006, 0.3333, 0.0547], ["C", 0.1667, 0.5, 0.0686], ["C", 0.3333, 0.8333, 0.0686], ["C", 0.1667, 1.0, 0.0686], ["C", 0.3333, 0.3333, 0.0686], ["C", 0.5, 0.6667, 0.0686], ["C", 0.5, 0.1667, 0.0686], ["C", 0.6667, 0.5, 0.0686], ["C", 0.8333, 0.8333, 0.0686], ["C", 0.6667, 1.0, 0.0686], ["C", 0.8333, 0.3333, 0.0686], ["C", 0.0, 0.6667, 0.0686], ["C", 0.0, 0.1667, 0.0686], ["Si", 0.1667, 0.5, 0.1099], ["Si", 0.3333, 0.8333, 0.1099], ["Si", 0.1667, 1.0, 0.1099], ["Si", 0.3333, 0.3333, 0.1099], ["Si", 0.5, 0.6667, 0.1099], ["Si", 0.5, 0.1667, 0.1099], ["Si", 0.6667, 0.5, 0.1099], ["Si", 0.8333, 0.8333, 0.1099], ["Si", 0.6667, 1.0, 0.1099], ["Si", 0.8333, 0.3333, 0.1099], ["Si", 0.0, 0.6667, 0.1099], ["Si", 0.0, 0.1667, 0.1099], ["C", 0.1667, 0.6667, 0.1236], ["C", 0.3333, 0.0, 0.1236], ["C", 0.1667, 0.1667, 0.1236], ["C", 0.3333, 0.5, 0.1236], ["C", 0.5, 0.8333, 0.1236], ["C", 0.5, 0.3333, 0.1236], ["C", 0.6667, 0.6667, 0.1236], ["C", 0.8333, 0.0, 0.1236], ["C", 0.6667, 0.1667, 0.1236], ["C", 0.8333, 0.5, 0.1236], ["C", 0.0, 0.8333, 0.1236], ["C", 0.0, 0.3333, 0.1236], ["Si", 0.1667, 0.6667, 0.1648], ["Si", 0.3333, 0.0, 0.1648], ["Si", 0.1667, 0.1667, 0.1648], ["Si", 0.3333, 0.5, 0.1648], ["Si", 0.5, 0.8333, 0.1648], ["Si", 0.5, 0.3333, 0.1648], ["Si", 0.6667, 0.6667, 0.1648], ["Si", 0.8333, 0.0, 0.1648], ["Si", 0.6667, 0.1667, 0.1648], ["Si", 0.8333, 0.5, 0.1648], ["Si", 0.0, 0.8333, 0.1648], ["Si", 0.0, 0.3333, 0.1648], ["C", 1.0, 0.5, 0.1784], ["C", 0.1667, 0.8333, 0.1784], ["C", 0.0, 0.0, 0.1784], ["C", 0.1667, 0.3333, 0.1784], ["C", 0.3333, 0.6667, 0.1784], ["C", 0.3333, 0.1667, 0.1784], ["C", 0.5, 0.5, 0.1784], ["C", 0.6667, 0.8333, 0.1784], ["C", 0.5, 1.0, 0.1784], ["C", 0.6667, 0.3333, 0.1784], ["C", 0.8333, 0.6667, 0.1784], ["C", 0.8333, 0.1667, 0.1784], ["Si", 1.0, 0.5, 0.2197], ["Si", 0.1667, 0.8333, 0.2197], ["Si", 0.0, 0.0, 0.2197], ["Si", 0.1667, 0.3333, 0.2197], ["Si", 0.3333, 0.6667, 0.2197], ["Si", 0.3333, 0.1667, 0.2197], ["Si", 0.5, 0.5, 0.2197], ["Si", 0.6667, 0.8333, 0.2197], ["Si", 0.5, 1.0, 0.2197], ["Si", 0.6667, 0.3333, 0.2197], ["Si", 0.8333, 0.6667, 0.2197], ["Si", 0.8333, 0.1667, 0.2197], ["C", 0.1667, 0.6667, 0.2335], ["C", 0.3333, 0.0, 0.2335], ["C", 0.1667, 0.1667, 0.2335], ["C", 0.3333, 0.5, 0.2335], ["C", 0.5, 0.8333, 0.2335], ["C", 0.5, 0.3333, 0.2335], ["C", 0.6667, 0.6667, 0.2335], ["C", 0.8333, 0.0, 0.2335], ["C", 0.6667, 0.1667, 0.2335], ["C", 0.8333, 0.5, 0.2335], ["C", 0.0, 0.8333, 0.2335], ["C", 0.0, 0.3333, 0.2335], ["H", 0.1667, 0.6667, 0.2569], ["H", 0.3333, 0.0, 0.2569], ["H", 0.1667, 0.1667, 0.2569], ["H", 0.3333, 0.5, 0.2569], ["H", 0.5, 0.8333, 0.2569], ["H", 0.5, 0.3333, 0.2569], ["H", 0.6667, 0.6667, 0.2569], ["H", 0.8333, 0.0, 0.2569], ["H", 0.6667, 0.1667, 0.2569], ["H", 0.8333, 0.5, 0.2569], ["H", 0.0, 0.8333, 0.2569], ["H", 0.0, 0.3333, 0.2569], ["Zn", 0.9775, 0.072, 0.884], ["O", 0.9145, 0.6502, 0.7929], ["O", 0.5327, 0.1547, 0.7469], ["O", 0.7085, 0.5891, 0.9104], ["O", 0.3323, 0.6554, 0.9636], ["O", 0.8649, 0.0042, 0.7406], ["Zn", 0.6462, 0.9343, 0.8176], ["Zn", 0.8295, 0.0039, 0.6596], ["O", 0.1701, 0.3336, 0.9625], ["Zn", 0.7572, 0.3945, 0.8445], ["Ti", 0.1692, 0.1844, 0.6622], ["O", 0.4985, 0.3785, 0.7395], ["Zn", 0.0616, 0.8169, 0.7691], ["Zn", 0.3421, 0.6301, 0.7162], ["O", 0.8787, 0.1337, 0.9114], ["O", 0.3202, 0.3287, 0.68], ["O", 0.8495, 0.4835, 0.7281], ["Zn", 0.2067, 0.3297, 0.7576], ["Ti", 0.8968, 0.1778, 0.7582], ["O", 0.8184, 0.1688, 0.9662], ["Zn", 0.8412, 0.8436, 0.9408], ["O", 0.1495, 0.5406, 0.6939], ["Ti", 0.2513, 0.5388, 0.9276], ["Zn", 0.4974, 0.1514, 0.9398], ["Zn", 0.4925, 0.8351, 0.6595], ["Zn", 0.1856, 0.8649, 0.7104], ["O", 0.512, 0.5018, 0.9644], ["Zn", 0.8295, 0.5034, 0.6571], ["O", 0.0455, 0.3615, 0.7432], ["O", 0.2726, 0.0605, 0.8219], ["O", 0.0033, 0.0093, 0.6336], ["Ti", 0.5268, 0.5295, 0.7596], ["O", 0.7317, 0.0694, 0.8479], ["O", 0.3379, 0.1591, 0.9641], ["O", 0.2911, 0.709, 0.9107], ["Ti", 0.0174, 0.0132, 0.7146], ["O", 0.1715, 0.3258, 0.6341], ["Zn", 0.9823, 0.2951, 0.9444], ["O", 0.5032, 0.0091, 0.6341], ["O", 0.9473, 0.4237, 0.8271], ["O", 0.5543, 0.4916, 0.799], ["O", 0.9912, 0.832, 0.7289], ["O", 0.6609, 0.8315, 0.6345], ["O", 0.5025, 0.0029, 0.9671], ["O", 0.5037, 0.5014, 0.6344], ["O", 0.0095, 0.1414, 0.6853], ["O", 0.6527, 0.0128, 0.6822], ["Zn", 0.6652, 0.6697, 0.6604], ["Zn", 0.5975, 0.1516, 0.7863], ["Ti", 0.6245, 0.4665, 0.9409], ["O", 0.2086, 0.7216, 0.7958], ["Zn", 0.8107, 0.8571, 0.7706], ["O", 0.0471, 0.2138, 0.7878], ["Zn", 0.2039, 0.7659, 0.882], ["O", 0.7236, 0.2976, 0.8803], ["Ti", 0.6797, 0.1768, 0.6615], ["O", 0.0071, 0.6851, 0.6803], ["O", 0.4932, 0.3128, 0.9165], ["O", 0.3586, 0.5309, 0.7511], ["O", 0.0048, 0.4938, 0.9638], ["O", 0.6834, 0.7919, 0.8028], ["O", 0.0114, 0.5259, 0.6342], ["O", 0.0765, 0.4272, 0.9108], ["O", 0.6818, 0.8498, 0.9616], ["Ti", 0.3045, 0.9079, 0.8264], ["O", 0.3853, 0.9313, 0.861], ["O", 0.179, 0.8266, 0.963], ["Zn", 0.8264, 0.6523, 0.7133], ["O", 0.6889, 0.6852, 0.7427], ["O", 0.8318, 0.6729, 0.6336], ["O", 0.8096, 0.1511, 0.6336], ["O", 0.1675, 0.8337, 0.6334], ["Ti", 0.1142, 0.1039, 0.8098], ["Zn", 0.6488, 0.8061, 0.7136], ["Zn", 0.8883, 0.302, 0.8925], ["O", 0.3647, 0.4857, 0.9073], ["Zn", 0.0121, 0.6597, 0.9447], ["O", 0.7993, 0.6016, 0.8503], ["O", 0.0312, 0.1259, 0.8429], ["O", 0.3066, 0.8351, 0.681], ["Zn", 0.634, 0.3359, 0.72], ["O", 0.4917, 0.8338, 0.7342], ["O", 0.7926, 0.2071, 0.7286], ["Ti", 0.1496, 0.6607, 0.664], ["O", 0.3986, 0.3393, 0.8532], ["O", 0.2536, 0.9149, 0.7503], ["O", 0.6671, 0.326, 0.6334], ["Zn", 0.5825, 0.0383, 0.7216], ["O", 0.6622, 0.3406, 0.9637], ["O", 0.1868, 0.1749, 0.9026], ["Zn", 0.3434, 0.1435, 0.7505], ["O", 0.3043, 0.2479, 0.7872], ["Zn", 0.3408, 0.5035, 0.6578], ["Zn", 0.5058, 0.3478, 0.6639], ["Zn", 0.6941, 0.0232, 0.9372], ["O", 0.4846, 0.6716, 0.6839], ["O", 0.5381, 0.0254, 0.9148], ["O", 0.317, 0.6615, 0.6352], ["Zn", 0.175, 0.1555, 0.9446], ["O", 0.0111, 0.685, 0.9031], ["O", 0.4705, 0.9477, 0.8024], ["O", 0.5931, 0.2712, 0.8176], ["Zn", 0.3674, 0.8483, 0.9423], ["O", 0.5307, 0.188, 0.6826], ["O", 0.1684, 0.144, 0.7353], ["Zn", 0.7432, 0.6577, 0.8151], ["O", 0.837, 0.3337, 0.6781], ["O", 0.7704, 0.1357, 0.7881], ["O", 0.8284, 0.6571, 0.9625], ["Zn", 0.5965, 0.0787, 0.8748], ["O", 0.8903, 0.8696, 0.8981], ["O", 0.0029, 0.0004, 0.9632], ["O", 0.6829, 0.5121, 0.6839], ["O", 0.3226, 0.1632, 0.6345], ["O", 0.0021, 0.9369, 0.7915], ["O", 0.1531, 0.0056, 0.6825], ["Ti", 0.8599, 0.692, 0.8865], ["Zn", 0.3717, 0.8339, 0.7666], ["Ti", 0.3597, 0.326, 0.8926], ["O", 0.8152, 0.8432, 0.6865], ["Ti", 0.9385, 0.3924, 0.7143], ["O", 0.1166, 0.7538, 0.8443], ["Zn", 0.9041, 0.2145, 0.8264], ["Ti", 0.4452, 0.308, 0.8169], ["Zn", 0.997, 0.8404, 0.6557], ["Zn", 0.3391, 0.0112, 0.6577], ["Ti", 0.0347, 0.6156, 0.8149]]}, "definitions": "The barrier for holes is the channel's valence edge less the insulator's, and that for electrons is the insulator's conduction edge less the channel's. By our own rule, the glass's valence edge passes over one filled level for every 20 anions, which in oxides usually puts it 0.2 to 0.7 eV under the highest, and with nitrogen can put it further. Its conduction edge passes over up to as many empty levels that are spread over fewer than ten atoms.", "run_times": ["r²SCAN and HSE06 on the channel's crystal (8 atoms): 8 s on 16 vCPUs (Intel Xeon).", "melt, quench and vibrations of the glass with PET-MAD, 6 runs (124 atoms): 2,600 to 3,142 s each on 4 vCPUs (AMD EPYC).", "r²SCAN relaxation of the glass in the DFT code, 6 runs (124 atoms): 195 to 1,601 s each on 16 vCPUs (AMD EPYC, Intel Xeon).", "levels of the glass in the DFT code, once with HSE06 and twice with dielectric-dependent PBE0, 6 runs (124 atoms): 443 to 730 s each on 16 vCPUs (AMD EPYC, Intel Xeon).", "melt and quench of the insulator on the channel with PET-MAD, 10 runs (295 atoms): 630 to 1,746 s each on 16 vCPUs (AMD EPYC, Intel Xeon).", "r²SCAN relaxation of the stack in the DFT code, 10 runs (391 atoms): 179 to 427 s each on 16 vCPUs (AMD EPYC, Intel Xeon)."]}